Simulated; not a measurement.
{"formula": "Ti6IrPd", "space_group": "I4/mmm", "property": "Mössbauer parameters", "of": {"nucleus": "193Ir"}, "method": {"name": "r²SCAN", "program": "dft", "known_error": "These runs use's own PAW data, which differ from the ground state's."}, "notes": ["Spin–orbit coupling is left out, which can move the gradients at and beside Ir. In our tests it moved some heavy elements' by next to nothing, and Bi's in Bi₂Se₃ by over half."], "caution": "The crystal's structure or ground state is in some doubt; see the notes after the results.", "structure": {"cell": {"a": 4.378, "c": 13.344}, "sites": [["Ti", "4e", 0, 0, 0.2487], ["Ti", "8g", 0, 0.5, 0.1185], ["Ir", "2a", 0, 0, 0], ["Pd", "2b", 0, 0, 0.5]], "relaxed_in": "r²SCAN", "starting_structure": "a calculated one from the Alexandria database"}, "values": {"sites": {"Ir": {"isomer_shift_mm_per_s": 2.08, "quadrupole_splitting_mm_per_s": -4.19, "Vzz_1e21_V_per_m2": -27.2, "asymmetry": 0, "Vzz_axis": "along c"}}}, "ground_state": {"method": "r²SCAN", "program": "dft", "energy_above_hull_meV_per_atom": 55, "magnetic_order": "none"}, "notes_on_the_results": {"notes": ["The parameters are for atoms at rest. Velocities are for the γ ray of 73 keV. The splitting has the sign of eQVzz, for the ground level's tabulated quadrupole moment Q of +751 mb (Stone, IAEA, INDC(NDS)-0833, 2021).", "By Löwdin's projections in the DFT code, Ir's d orbitals hold 8.07 electrons, and dxy + dx²−y² − (dxz + dyz)/2 − dz² is +0.02, with z along the axis of Vzz. These counts move charge from anions to cations, so they compare only between sites with like neighbours, and to about 0.03 electron. A positive imbalance makes Vzz more positive, but uneven p orbitals, which aren't counted, often outweigh it.", "The isomer shift is against Ir metal, from the density at the nucleus by a straight line that is fitted to the measured shifts of 7 sites. So few sites make the known error itself unsure, and five of them are complex ions, which we calculated in salts of our own choice.", "The remaining notes are on the crystal's structure and ground state.", "Another structure of this formula, one from OQMD in space group Pm-3, lies 54 meV per atom below the crystal."]}, "run_times": {"this_property": ["r²SCAN single point with electric field gradients (8 atoms, 3,087 k-points): 2.5 min on 4 vCPUs (Intel Xeon).", "r²SCAN single point with electric field gradients on a coarser k-mesh as a check (8 atoms, 1,728 k-points): 95 s on 4 vCPUs (Intel Xeon).", "r²SCAN single point (8 atoms, 800 k-points): 32 s on 4 vCPUs (Intel Xeon).", "Together these used 18 vCPU-minutes."]}}